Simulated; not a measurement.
{"formula": "Ti5Rh4Cu", "space_group": "P4/mmm", "property": "Bader charges", "method": {"name": "r²SCAN, with Bader's analysis of the density", "program": "our DFT code", "known_error": "In our tests on over 100 crystals, our DFT code's and VASP's mean charges of an element differed by 0.01 e in the median, and by about 0.3 e at most, in perchlorates, where our DFT code's match a calculation with all the electrons."}, "notes": ["Sites are numbered by element in the order of the structure's list, and are given only where an element's atoms differ by 0.05 e or more.", "A Bader charge is not an oxidation state: in a salt it's usually smaller, and in an alloy it also counts how the atoms share the space.", "Our own script averages the atoms' charges, and gives any maximum of the density on a bond between two like atoms of a non-metal or metalloid to those atoms.", "Electrons between the atoms, as in an electride, count as an atom's unless the density has a maximum there."], "caution": "The crystal's structure or ground state is in some doubt; see the notes after the results.", "structure": {"cell": {"a": 3.081, "c": 15.452}, "sites": [["Ti", "1a", 0, 0, 0], ["Ti", "2g", 0, 0, 0.2004], ["Ti", "2g", 0, 0, 0.4018], ["Rh", "2h", 0.5, 0.5, 0.099], ["Rh", "2h", 0.5, 0.5, 0.2976], ["Cu", "1d", 0.5, 0.5, 0.5]], "relaxed_in": "r²SCAN", "starting_structure": "a calculated one from the Alexandria database"}, "values": {"mean_charges_e": {"Ti": 1.41, "Rh": -1.48, "Cu": -1.16}, "charges_of_unlike_sites_e": {"Ti1": 1.46, "Ti2": 1.46, "Ti3": 1.35, "Rh1": -1.45, "Rh2": -1.51}, "mean_basin_volumes_Å3": {"Ti": 9.8, "Rh": 20.1, "Cu": 17.1}}, "ground_state": {"method": "r²SCAN", "program": "our DFT code", "energy_above_hull_meV_per_atom": 50, "magnetic_order": "antiferromagnetic"}, "notes_on_the_results": {"notes": ["The remaining notes are on the crystal's structure and ground state.", "DFT often gives a metal weak moments that the real one lacks, so this one's may not be real."]}, "run_times": {"this_property": ["Our DFT code, r²SCAN single point with Bader charges (10 atoms, 576 k-points, spin-polarised): 3.0 min on 4 vCPUs (AMD EPYC)."]}}